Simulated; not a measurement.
{"formula": "ZrCuSiAs", "space_group": "P4/nmm", "property": "dilute substitutional solute", "of": {"solute": "In"}, "method": {"name": "r²SCAN supercell, relaxed in a fixed cell and corrected for its strain", "program": "dft", "known_error": "In pure non-magnetic metals, plain r²SCAN missed 22 measured heats of solution by 0.13 eV on average and up to 0.5, 32 changes of volume by 0.6 Å³ and up to 3.8, with transition metals' the worst, and 18 bindings with a vacancy by 0.07 eV and up to 0.2, and all three heats at saturation were 0.3 to 0.7 eV too high; no compound was checked."}, "notes": ["One atom of In took the place of one of Si or As or Cu or Zr in a supercell of 64 atoms that repeats every 10.3 Å, and the atoms were relaxed in the fixed cell. Each of four unlike sites was calculated."], "values": {"replaces": "Si", "heat_of_solution_from_its_element_eV": 1.05, "chemical_potential_of_the_replaced_atom_for_that_heat_from_its_element_eV": 0.0, "heat_of_solution_at_saturation_eV": 1.48, "change_of_volume_Å3_per_solute_atom": 8.1}, "structure": {"origin_choice": 2, "cell": {"a": 3.65, "c": 9.707}, "sites": [["Zr", "2c", 0.25, 0.25, 0.2785], ["Cu", "2a", 0.75, 0.25, 0], ["Si", "2b", 0.75, 0.25, 0.5], ["As", "2c", 0.25, 0.25, 0.8245]], "relaxed_in": "r²SCAN", "starting_structure": "a calculated one from the Materials Project"}, "ground_state": {"method": "r²SCAN", "program": "dft", "energy_above_hull_meV_per_atom": 14, "magnetic_order": "none"}, "notes_on_the_results": {"notes": ["Its heat of solution on Si is 1.05 eV, counted from tetragonal In (space group I4/mmm). That is for the growth of the host that favours the solute most, with a chemical potential, counted from the element at 0 K, of 0.00 eV for Si, in equilibrium with elemental Si. The heat would be 1.90 eV on As, 2.14 eV on Cu and 2.25 eV on Zr, in the growth that favours each. So those differences needn't be site preferences. The In prefers the site of Si to that of As by 0.95 eV where the host is grown poorest in Si or Cu or Zr, and the site of Si to that of As by 0.84 eV where it is poorest in As. At saturation the heat on Si is 1.48 eV, with chemical potentials, counted from the elements at 0 K, of −0.42 eV for In and 0.00 eV for Si, in equilibrium with elemental Si, solid ZrAs from the Materials Project, solid Cu₄Si from our own calculations, solid InAs from the Materials Project and solid ZrCu₄Si₂ from Alexandria. That heat depends on how stable solid Cu₄Si and solid ZrCu₄Si₂ really are, for which only a predicted structure was used. The higher the heat at saturation, the less dissolves.", "With the In on Si, relaxing moves the nearest atoms: 4 Si by 0.08 Å outwards; 4 Zr by 0.10 Å outwards. The In stays on the site, and as nearest neighbours has 4 Si at 2.66 Å and 4 Zr at 2.92 Å. By the cell's stress and the host's bulk modulus, each atom of In would swell the crystal by 8.1 Å³, or 50% of a mean atom's volume. For the fixed cell's strain, 0.02 eV has been taken off its energy there. This state has no moments, and no run started with one on the solute.", "On As the In would change the volume by +5.8 Å³, and has 4 Cu at 2.59 Å and 4 Zr at 2.83 Å. On Cu it would change the volume by +12.2 Å³, and has 4 Cu at 2.64 Å and 4 As at 2.65 Å. On Zr it would change the volume by +7.7 Å³, and has 4 Si at 2.75 Å, 4 As at 2.90 Å and 4 Cu at 3.50 Å.", "No site between the atoms was calculated. Each cell was relaxed again after the In had been pushed 0.3 Å off its place, so that no symmetry could hold it. That gained no more than 0.02 eV. A lower form may still have been missed. Zero-point motion and the entropy of vibrations are left out."]}, "run_times": {"this_property": ["Choice of a supercell: 3 s on 16 vCPUs (Intel Xeon).", "r²SCAN single point, 3 runs (8 atoms, 1,176 k-points): 28 to 33 s each on 4 vCPUs (Intel Xeon), summing to 94 s.", "r²SCAN single point, 8 runs (64 atoms): from 21 s (16 k-points, spin-polarised) to 2.2 min (147 k-points) on 16 vCPUs, summing to 9.2 min.", "r²SCAN relaxation in a fixed cell, 12 runs (64 atoms, 16 k-points): from 20 s (5 steps) to 1.8 min (6 steps) on 16 vCPUs, summing to 9.0 min.", "Together these used 5.0 vCPU-hours.", "Its runs, timed or not, include those on the perfect crystal, but not any shared ones behind its elements' energies and its competing phases."]}}